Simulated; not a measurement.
{"formula": "NdNi2B2C", "space_group": "I4/mmm", "property": "Bader charges", "method": {"name": "r²SCAN, with Bader's analysis of the density", "program": "our DFT code", "known_error": "In our tests on ten compounds of lanthanides with 4f in the core, our DFT code's charge on the lanthanide was 0.03 to 0.08 e higher than VASP's, and no other element's differed by more."}, "notes": ["A Bader charge is not an oxidation state: in a salt it's usually smaller, and in an alloy it also counts how the atoms share the space.", "Our own script averages the atoms' charges, and gives any maximum of the density on a bond between two like atoms of a non-metal or metalloid to those atoms.", "Electrons between the atoms, as in an electride, count as an atom's unless the density has a maximum there.", "The remaining notes are on the crystal's structure and ground state.", "Nd is calculated as trivalent, with its 4f electrons held in the core, so their moment and levels are left out. Its PAW file is pslibrary's, regenerated with an added f projector that was set by agreement with VASP."], "values": {"mean_charges_e": {"Nd": 1.7, "Ni": -0.13, "B": 0.47, "C": -2.38}, "mean_basin_volumes_Å3": {"Nd": 16.6, "Ni": 12.0, "B": 6.6, "C": 13.7}}, "structure": {"cell": {"a": 3.678, "c": 9.995}, "sites": [["Nd", "2a", 0, 0, 0], ["Ni", "4d", 0, 0.5, 0.25], ["B", "4e", 0, 0, 0.3504], ["C", "2b", 0, 0, 0.5]], "relaxed_in": "r²SCAN", "starting_structure": "a calculated one from the Materials Project"}, "ground_state": {"method": "r²SCAN", "program": "our DFT code", "energy_above_hull_meV_per_atom": 0, "magnetic_order_without_4f_moments": "none"}, "run_times": {"this_property": ["Our DFT code, r²SCAN single point with Bader charges (6 atoms, 1,600 k-points): 23 s on 4 vCPUs (Intel Xeon)."]}}